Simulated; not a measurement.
{"material": "amorphous SiO₂/largely crystalline HfO₂ with an oxide layer of 50% Al and 50% Tc", "family": "dipole layers between amorphous silica and largely crystalline hafnia", "design": {"dopant": "Tc", "codopant": "Al", "share": 50}, "added_cations_1e14_per_cm2": {"Al": 3.63, "Tc": 3.63}, "method": "Learned potentials made this structure. NEP89 quenched the two films, and PET-MAD relaxed them, and then, with every mass set to 25 u, melted the middle of the stack at 5000 K, held it at 3200 K for 4.5 ps, cooled it to 1400 K in 9 ps and then to 100 K, and relaxed it. r²SCAN at 500 eV (PAW, Γ point, dipole correction) then relaxed it for up to 12 steps, towards 0.12 eV/Å. Atoms tagged 0 stayed where the potentials put them, and those tagged 2 moved as one body. The undoped stacks' and crystalline oxides' values were calculated beforehand in the DFT code, with the same PAW files. A threshold shift is the vacuum step of a blank, which is the same stack with a layer of HfO₂, less this stack's. In trials with Tc alone, no chain of bonds joined the silica to the hafnia in 8 of 11 cells. The shift of such a cell is that of two separate faces with the oxide between them, and not of a bonded gate stack.", "check_against_measurements": "This method missed its check: for six elements, differences between mean shifts were 0.32 V off, where 0.25 was allowed and predicting no change gives 0.44. That supports a large change's direction, and not its size. The other quantities are unchecked. Measured with Al alone, in other stacks: +40 mV for each 10¹⁴/cm² (Suarez-Segovia et al., IEEE Electron Device Letters), and +0.12 V for 0.56 nm of its oxide (Zheng et al., IEEE Transactions on Electron Devices, 2022). No measured shift was compared for Tc.", "limits": "There is no silicon channel, gate metal or fixed charge, and the layer was put at the interface by hand. The potentials have no explicit long-range electrostatics. PET-MAD's energies favour large dipoles more than r²SCAN's do, so it probably exaggerates differences between layers. The slab's free faces can set its gap. The melt's height is fixed by an assumed volume for each oxide, which the added thickness mostly repeats.", "note": "This is one small glass. Its step scatters from glass to glass by 0.6 to 1.2 V, depending on the layer, so only the mean of many is a prediction. A state's shares are as the DFT code divides it among the atoms, and another division would give other shares.", "zero_of_the_shifts": "The blank only adds HfO₂ to HfO₂, which should shift nothing, yet its vacuum step lies 0.26 ± 0.05 V from that of the stack with no layer, for an unknown cause. So the zero of these shifts is unsure by about that much, and those from the blank were mostly more negative than the measured ones.", "r2SCAN": {"vacuum_step_hafnia_less_silica_eV": -3.018, "slab_gap_eV": 1.636, "highest_filled_state_shares": {"O": 0.96, "Si": 0.04, "Hf": 0.0, "Al": 0.0, "Tc": 0.0}, "lowest_empty_state_shares": {"O": 0.48, "Si": 0.0, "Hf": 0.01, "Al": 0.01, "Tc": 0.49}, "threshold_shift_V": 1.499, "largest_force_left_eV_per_angstrom": 0.11, "dopants": {"Al": {"effective_coordination_number": 3.9, "oxygen_bond_angstrom": 1.762, "share_of_its_oxygens_on_Si": 0.12, "share_of_its_oxygens_on_Hf": 0.62}, "Tc": {"effective_coordination_number": 3.87, "oxygen_bond_angstrom": 1.713, "share_of_its_oxygens_on_Si": 0.0, "share_of_its_oxygens_on_Hf": 0.25}}, "Si_O_Si_bridges": 47, "oxygens_on_one_Si": 2, "O_O_bonds": 0}, "structure_from_the_learned_potentials": {"cell_angstrom": [10.5, 10.5, 31.0], "elements": "O Si O Si O O O Si O O Si Si O O Si Si O Si O Si O O O O O O Si O O Si Si O Si O O O O O O O O O Si O Si Si Si Si O O O O O O O O Si Si O O O O Si Si O O Si O O O O Si O O Hf O Hf O O O O O O O Hf Hf O Hf O O O O O O O O O O O Hf O Hf O O O Hf Hf O Hf O Hf O O O O Hf O O O O O Hf Hf Hf O Hf O Hf O O O O O Hf Hf O Hf Hf Hf O Hf O Hf O Al Tc O Tc Al O Tc O O Tc O Al O O O O O O O O O O O O O O Al O", "tags": "1001101011100111000101100011100111001000000110010111100010001011001111101211211111111112221221112222222121112221222121212221111122212112222111221111111111111111111111111111", "positions_angstrom": [[6.092, 1.007, 12.466], [8.084, 5.656, 6.836], [2.458, 1.23, 8.032], [0.85, 1.662, 12.044], [4.068, 6.087, 10.143], [4.621, 7.228, 5.741], [2.61, 3.151, 10.044], [8.967, 0.831, 7.42], [4.02, 7.3, 12.44], [5.767, 8.033, 10.572], [3.104, 3.415, 11.578], [7.81, 8.662, 7.037], [7.625, 8.585, 8.67], [8.497, 6.687, 10.987], [3.135, 6.369, 11.448], [6.578, 9.155, 9.759], [8.011, 5.58, 8.464], [2.859, 3.557, 6.003], [8.404, 7.239, 6.509], [8.057, 6.252, 12.528], [5.014, 1.647, 7.478], [0.067, 8.68, 13.832], [10.061, 2.628, 12.026], [6.356, 9.006, 6.405], [0.539, 3.223, 8.2], [4.599, 8.04, 8.204], [6.009, 2.33, 11.527], [9.293, 4.318, 10.267], [6.424, 6.286, 12.467], [5.016, 5.669, 6.155], [3.93, 6.607, 8.63], [7.398, 9.99, 10.872], [1.233, 7.39, 9.458], [2.765, 4.928, 12.054], [9.648, 1.973, 6.471], [4.716, 5.544, 7.733], [1.056, 0.954, 10.571], [10.43, 6.488, 9.188], [6.643, 5.344, 6.071], [5.637, 10.237, 8.994], [2.336, 6.854, 8.388], [2.965, 3.714, 7.614], [6.07, 1.26, 8.626], [7.429, 3.04, 11.703], [5.582, 7.631, 12.142], [10.417, 3.417, 6.682], [4.815, 8.59, 6.675], [9.991, 9.823, 12.879], [9.85, 0.458, 8.714], [9.986, 9.567, 11.251], [8.433, 10.251, 13.243], [2.194, 2.427, 12.47], [1.8, 7.142, 10.968], [3.967, 4.629, 5.408], [7.546, 1.38, 7.978], [0.984, 8.976, 9.28], [7.026, 10.181, 12.445], [3.644, 0.997, 6.89], [3.87, 9.921, 6.46], [9.304, 4.615, 6.451], [4.673, 3.162, 11.896], [1.226, 3.705, 5.699], [9.042, 5.817, 9.712], [8.905, 3.664, 11.693], [8.76, 9.914, 6.632], [3.258, 1.998, 5.643], [0.178, 10.232, 9.924], [6.119, 8.926, 12.967], [5.875, 2.141, 9.93], [8.785, 4.83, 12.803], [0.508, 0.554, 13.145], [2.073, 2.758, 8.566], [10.092, 2.44, 19.975], [3.249, 9.112, 23.77], [8.549, 3.83, 19.987], [8.59, 7.724, 21.799], [1.496, 7.997, 24.056], [1.454, 7.731, 21.896], [1.61, 5.122, 17.822], [8.122, 10.473, 21.142], [4.531, 8.785, 18.006], [3.127, 5.062, 19.98], [4.999, 2.454, 21.974], [8.635, 8.798, 15.963], [3.31, 1.24, 21.472], [3.231, 6.386, 21.496], [4.974, 0.007, 20.951], [10.247, 0.084, 25.159], [8.496, 4.182, 25.585], [4.995, 4.181, 25.592], [1.505, 5.163, 21.799], [8.498, 1.376, 25.534], [1.499, 9.436, 25.582], [5.001, 7.747, 22.022], [5.052, 5.263, 21.532], [6.752, 2.705, 19.918], [10.246, 9.112, 23.769], [8.496, 9.434, 25.584], [4.996, 6.625, 25.535], [3.248, 5.332, 25.161], [10.244, 1.335, 23.574], [3.249, 0.081, 25.161], [1.494, 6.626, 25.528], [8.477, 2.433, 21.918], [1.493, 1.377, 25.531], [10.146, 1.055, 21.367], [10.316, 6.251, 21.515], [10.473, 7.468, 19.851], [6.747, 0.082, 25.161], [3.249, 3.862, 23.77], [8.495, 2.746, 24.059], [10.208, 9.993, 20.0], [6.743, 3.863, 23.771], [3.248, 1.335, 23.579], [4.997, 9.433, 25.588], [1.565, 3.74, 20.164], [6.741, 6.586, 23.579], [1.731, 10.471, 21.366], [6.744, 9.114, 23.769], [1.475, 2.462, 21.837], [10.246, 6.584, 23.574], [8.495, 7.997, 24.058], [6.745, 5.331, 25.163], [1.476, 8.903, 20.085], [10.272, 6.677, 16.126], [8.581, 8.753, 19.997], [8.451, 5.185, 21.5], [10.434, 6.154, 17.978], [1.5, 4.184, 25.584], [3.248, 6.585, 23.577], [5.0, 1.376, 25.537], [8.701, 4.81, 18.06], [8.498, 6.623, 25.528], [4.938, 3.942, 19.877], [6.715, 6.434, 21.44], [10.248, 3.86, 23.769], [4.997, 7.995, 24.06], [1.498, 2.746, 24.057], [10.248, 5.332, 25.158], [3.383, 8.049, 20.19], [6.715, 1.356, 21.445], [1.676, 7.904, 18.034], [4.996, 2.745, 24.061], [6.745, 1.337, 23.577], [3.211, 4.84, 17.148], [7.173, 8.753, 16.869], [7.425, 9.741, 18.278], [4.415, 2.311, 15.81], [4.979, 8.784, 20.546], [6.55, 8.062, 20.136], [3.198, 8.156, 17.132], [6.508, 7.067, 16.955], [6.024, 2.806, 15.704], [1.249, 1.046, 17.541], [6.696, 5.346, 19.597], [7.416, 6.033, 18.142], [3.268, 3.731, 15.775], [2.963, 9.1, 15.785], [2.108, 10.344, 18.563], [4.1, 1.325, 14.497], [1.71, 1.039, 15.934], [1.477, 2.635, 18.193], [4.65, 4.345, 18.015], [4.197, 1.398, 17.238], [10.394, 4.937, 19.883], [3.607, 6.548, 16.582], [8.433, 7.15, 13.77], [3.353, 2.533, 19.984], [10.109, 0.681, 17.53], [6.099, 9.585, 15.911], [9.65, 7.656, 14.852], [8.533, 7.393, 18.408]]}, "structure_after_r2SCAN": {"cell_angstrom": [10.5, 10.5, 31.0], "elements": "O Si O Si O O O Si O O Si Si O O Si Si O Si O Si O O O O O O Si O O Si Si O Si O O O O O O O O O Si O Si Si Si Si O O O O O O O O Si Si O O O O Si Si O O Si O O O O Si O O Hf O Hf O O O O O O O Hf Hf O Hf O O O O O O O O O O O Hf O Hf O O O Hf Hf O Hf O Hf O O O O Hf O O O O O Hf Hf Hf O Hf O Hf O O O O O Hf Hf O Hf Hf Hf O Hf O Hf O Al Tc O Tc Al O Tc O O Tc O Al O O O O O O O O O O O O O O Al O", "tags": "1001101011100111000101100011100111001000000110010111100010001011001111101211211111111112221221112222222121112221222121212221111122212112222111221111111111111111111111111111", "positions_angstrom": [[6.089, 1.023, 12.468], [8.084, 5.656, 6.836], [2.458, 1.23, 8.032], [0.803, 1.677, 12.033], [4.065, 6.088, 10.146], [4.621, 7.228, 5.741], [2.584, 3.164, 10.048], [8.967, 0.831, 7.42], [4.004, 7.316, 12.437], [5.758, 8.04, 10.567], [3.064, 3.425, 11.58], [7.81, 8.662, 7.037], [7.625, 8.585, 8.67], [8.491, 6.699, 10.995], [3.128, 6.376, 11.442], [6.574, 9.155, 9.75], [8.011, 5.58, 8.464], [2.859, 3.557, 6.003], [8.404, 7.239, 6.509], [8.027, 6.256, 12.523], [5.014, 1.647, 7.478], [0.035, 8.673, 13.746], [9.98, 2.596, 12.01], [6.356, 9.006, 6.405], [0.539, 3.223, 8.2], [4.599, 8.04, 8.204], [5.979, 2.344, 11.525], [9.275, 4.334, 10.285], [6.395, 6.283, 12.445], [5.016, 5.669, 6.155], [3.93, 6.607, 8.63], [7.387, 9.988, 10.871], [1.232, 7.39, 9.452], [2.759, 4.942, 12.068], [9.648, 1.973, 6.471], [4.716, 5.544, 7.733], [1.049, 0.961, 10.575], [10.43, 6.488, 9.188], [6.643, 5.344, 6.071], [5.637, 10.237, 8.994], [2.336, 6.854, 8.388], [2.965, 3.714, 7.614], [6.07, 1.26, 8.626], [7.363, 3.114, 11.725], [5.565, 7.638, 12.128], [10.417, 3.417, 6.682], [4.815, 8.59, 6.675], [9.962, 9.85, 12.833], [9.85, 0.458, 8.714], [9.954, 9.592, 11.22], [8.41, 10.259, 13.238], [2.123, 2.471, 12.478], [1.789, 7.142, 10.965], [3.967, 4.629, 5.408], [7.546, 1.38, 7.978], [0.984, 8.976, 9.28], [7.003, 10.187, 12.432], [3.644, 0.997, 6.89], [3.87, 9.921, 6.46], [9.304, 4.615, 6.451], [4.623, 3.14, 11.892], [1.226, 3.705, 5.699], [9.036, 5.83, 9.712], [8.861, 3.682, 11.7], [8.76, 9.914, 6.632], [3.258, 1.998, 5.643], [0.183, 10.239, 9.908], [6.102, 8.931, 12.967], [5.878, 2.137, 9.933], [8.778, 4.85, 12.818], [0.475, 0.571, 13.144], [2.073, 2.758, 8.566], [9.83, 2.931, 19.892], [3.082, 9.646, 23.764], [8.362, 4.336, 19.991], [8.413, 8.282, 21.788], [1.33, 8.532, 24.049], [1.302, 8.285, 21.888], [1.427, 5.384, 18.004], [7.916, 11.024, 21.056], [4.142, 9.037, 17.587], [3.024, 5.697, 19.949], [4.832, 3.019, 21.978], [8.615, 9.034, 15.855], [3.128, 1.846, 21.459], [3.089, 6.969, 21.482], [4.812, 0.592, 20.969], [10.08, 0.619, 25.152], [8.329, 4.717, 25.578], [4.828, 4.716, 25.586], [1.374, 5.728, 21.732], [8.332, 1.911, 25.527], [1.332, 9.971, 25.576], [4.839, 8.317, 22.026], [4.899, 5.834, 21.551], [6.561, 3.263, 19.928], [10.079, 9.647, 23.763], [8.328, 9.969, 25.578], [4.829, 7.159, 25.528], [3.081, 5.866, 25.154], [10.077, 1.869, 23.568], [3.082, 0.616, 25.155], [1.327, 7.161, 25.521], [8.315, 2.974, 21.918], [1.326, 1.912, 25.525], [10.002, 1.637, 21.315], [10.14, 6.788, 21.515], [10.287, 7.999, 19.865], [6.58, 0.617, 25.154], [3.082, 4.397, 23.763], [8.328, 3.281, 24.052], [10.058, 10.529, 20.006], [6.576, 4.398, 23.765], [3.082, 1.87, 23.572], [4.83, 9.968, 25.582], [1.468, 4.377, 20.03], [6.574, 7.12, 23.572], [1.641, 11.012, 21.25], [6.577, 9.648, 23.762], [1.276, 2.996, 21.789], [10.079, 7.119, 23.568], [8.328, 8.532, 24.052], [6.578, 5.866, 25.156], [1.322, 9.421, 20.043], [10.184, 6.9, 16.153], [8.417, 9.308, 19.952], [8.256, 5.74, 21.493], [10.249, 6.582, 18.028], [1.332, 4.719, 25.578], [3.081, 7.12, 23.571], [4.833, 1.91, 25.53], [8.505, 5.258, 18.077], [8.331, 7.158, 25.522], [4.8, 4.532, 19.851], [6.558, 6.997, 21.42], [10.081, 4.395, 23.763], [4.83, 8.53, 24.053], [1.331, 3.281, 24.051], [10.081, 5.867, 25.151], [3.262, 8.652, 20.154], [6.537, 1.905, 21.437], [1.44, 8.188, 18.018], [4.829, 3.28, 24.055], [6.578, 1.872, 23.57], [2.971, 5.156, 17.116], [7.154, 9.15, 16.754], [7.397, 10.183, 18.143], [4.411, 2.719, 15.852], [4.828, 9.375, 20.596], [6.375, 8.654, 20.121], [2.778, 8.396, 16.845], [6.38, 7.518, 16.892], [5.909, 3.469, 15.665], [1.061, 1.424, 17.429], [6.494, 5.926, 19.579], [7.244, 6.5, 18.099], [3.061, 3.953, 15.85], [2.356, 9.336, 15.541], [1.888, 10.666, 18.391], [4.196, 1.668, 14.57], [1.696, 1.494, 15.888], [1.32, 2.921, 18.247], [4.458, 4.862, 17.985], [4.401, 1.827, 17.305], [10.191, 5.444, 19.926], [3.141, 6.776, 16.291], [8.344, 7.156, 13.79], [3.209, 3.146, 19.974], [9.92, 1.085, 17.302], [6.11, 9.998, 15.784], [9.566, 7.754, 14.789], [8.391, 7.835, 18.377]]}, "run_times": ["melt and quench of 2 cells with the learned potential PET-MAD, 64 runs (172 atoms): 3,551 to 6,414 s each on 4 vCPUs (AMD EPYC, Intel Xeon).", "r²SCAN relaxation, 128 runs (172 atoms): 168 to 1,793 s each on 16 vCPUs (AMD EPYC, Intel Xeon).", "HSE06 single point, 2 runs (172 atoms): 1,101 to 1,253 s each on 16 vCPUs (AMD EPYC, Intel Xeon)."]}